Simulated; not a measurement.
{"formula": "CrSbS3", "space_group": "Pnma", "property": "lattice thermal conductivity", "of": {"temperature_K": 300}, "method": {"name": "the phonons' Boltzmann equation with three-phonon, four-phonon and isotope scattering but none by spins, and wave-like tunnelling between branches, on forces from r²SCAN+rVV10", "program": "The DFT code, phono3py 4.13 and FourPhonon 1.3, with our own scripts for the force constants", "known_error": "In our test of r²SCAN near 300 K on 44 crystals that are bonded in three dimensions, it lay typically 13% above single crystals' measured values and 50% above polycrystals', and one in ten was off by a factor of 2. None of those was a metal or a magnet, or held hydrogen."}, "notes": ["The crystal is taken as perfectly ordered, and any mixing of its elements on one kind of site, as in a solid solution, would usually lower the conductivity, and greatly if their masses differ widely.", "The conductivity is a mean over directions, for the perfect lattice as it is at 0 K, whether or not that survives to this temperature.", "The force constants were fitted to the forces in 70 randomly displaced supercells, with Born charges found by perturbation theory with PBEsol+U, on the crystal as relaxed in that, with a U of 2.8 eV on Cr.", "The forces are those of the ferromagnetic state that was calculated, at 0 K. Heat that the spins carry is left out, and so is their scattering of phonons. That scattering would lower the lattice's part, above all where the spins are disordered. In our test at 300 K, MnF₂, MnO and MnTe, and NiO and Fe₂O₃ with a U, came out at 0.7 to 1.4 times their measured conductivities, but Cr₂O₃ at 3.4 times.", "The strongest bonds set the cubic forces' share, which says little of a loosely held atom.", "The carriers' medians are weighted by the heat that each mode carries, and that of the free path needn't be the product of the other two. These medians follow whichever modes still carry the heat, so more scattering can raise them.", "The carriers' speed along a direction is only its part that way, and the figures that name no direction are of the mean.", "Branches are counted from the lowest at each wavevector.", "The phonons' mesh has 375 wavevectors, and a listed mode's share of the heat is that of all its equivalent wavevectors together. The modes nearest Γ also stand for the longer waves that the mesh misses, so their shares, and those of the lowest frequencies, depend on the mesh.", "Tunnelling between branches is in the conductivity, and is left out of the shares of the heat and of the medians.", "The grains' walls are taken to scatter every phonon. The values by axis within one grain have the bulk crystal's tunnelling.", "An element's sites are numbered in the order in which the structure lists them.", "The heat capacity and the diffusivity too are the vibrations' alone.", "Wavevectors q are in the reciprocal axes of the conventional cell.", "The values leave out spin–orbit coupling.", "The remaining notes are on the crystal's structure and ground state.", "Without a U, the gap in r²SCAN+rVV10 of a compound with moments on an open d shell can be several times too narrow.", "r²SCAN+rVV10 can choose the wrong magnetic order, or give one to a crystal that really has none."], "structure": {"cell": {"a": 8.773, "b": 3.632, "c": 12.758}, "sites": [["Cr", "4c", 0.157, 0.25, 0.0451], ["Sb", "4c", 0.0262, 0.25, 0.6623], ["S", "4c", 0.1719, 0.25, 0.4884], ["S", "4c", 0.2881, 0.25, 0.2122], ["S", "4c", 0.4997, 0.25, 0.606]], "relaxed_in": "r²SCAN+rVV10", "starting_structure": "a calculated one from the Materials Project"}, "values": {"conductivity_W_per_m_K": 4.0, "conductivity_by_axis_W_per_m_K": {"a": 2.1, "b": 8.4, "c": 1.7}, "isotopically_pure_conductivity_W_per_m_K": 4.1, "conductivity_in_100_nm_grains_W_per_m_K": 2.9, "conductivity_by_axis_within_one_100_nm_grain_W_per_m_K": {"a": 1.3, "b": 6.4, "c": 1.1}, "frequency_below_which_heat_is_carried_in_100_nm_grains_cm-1": {"50%": 94, "90%": 190}, "percent_of_heat_by_the_lowest_three_branches_in_100_nm_grains": 24, "lattice_thermal_diffusivity_mm2_per_s": 2.2, "isochoric_heat_capacity_MJ_per_m3_K": 1.83, "heat_carriers": {"median_free_path_nm": 18, "median_speed_km_per_s": 2.2, "median_lifetime_ps": 9.7, "percent_of_heat_capacity_that_carries_half_the_heat": 2.4}, "heat_carriers_along_the_best_direction": {"median_speed_km_per_s": 2.0, "median_lifetime_ps": 7.8, "percent_of_heat_capacity_that_carries_half_the_heat": 2.9}, "heat_carriers_along_the_worst_direction": {"median_speed_km_per_s": 1.6, "median_lifetime_ps": 23, "percent_of_heat_capacity_that_carries_half_the_heat": 0.2}, "frequency_below_which_heat_is_carried_cm-1": {"50%": 70, "90%": 176}, "percent_of_heat_by_frequency_cm-1": {"0 to 25": 15, "25 to 50": 27, "50 to 75": 10, "75 to 100": 12, "100 to 125": 10, "125 to 150": 8, "150 to 175": 7, "175 to 200": 5, "200 to 225": 2, "over 225": 5}, "percent_of_heat_by_branch": {"1": 11, "2": 12, "3": 16, "4": 4, "5": 4, "6": 2, "7 to 60": 51}, "modes_that_carry_the_most_heat": [{"branch": 3, "at": "q = (0, 1/15, 0)", "equivalent_wavevectors": 2, "frequency_cm-1": 33, "speed_km_per_s": 5.3, "lifetime_ps": 72, "percent_of_heat": 5.0}, {"branch": 3, "at": "q = (0, 1/15, 1/5)", "equivalent_wavevectors": 4, "frequency_cm-1": 38, "speed_km_per_s": 4.8, "lifetime_ps": 34, "percent_of_heat": 3.1}, {"branch": 3, "at": "q = (1/5, 1/15, 0)", "equivalent_wavevectors": 4, "frequency_cm-1": 48, "speed_km_per_s": 4.6, "lifetime_ps": 22, "percent_of_heat": 2.2}, {"branch": 3, "at": "q = (1/5, 0, 0)", "equivalent_wavevectors": 2, "frequency_cm-1": 28, "speed_km_per_s": 3.5, "lifetime_ps": 44, "percent_of_heat": 1.8}, {"branch": 4, "at": "q = (1/5, 1/15, 1/5)", "equivalent_wavevectors": 8, "frequency_cm-1": 50, "speed_km_per_s": 3.9, "lifetime_ps": 14, "percent_of_heat": 1.7}, {"branch": 1, "at": "q = (1/5, 1/15, 1/5)", "equivalent_wavevectors": 8, "frequency_cm-1": 25, "speed_km_per_s": 2.2, "lifetime_ps": 38, "percent_of_heat": 1.6}, {"branch": 1, "at": "q = (1/5, 1/15, 0)", "equivalent_wavevectors": 4, "frequency_cm-1": 24, "speed_km_per_s": 2.3, "lifetime_ps": 59, "percent_of_heat": 1.6}, {"branch": 2, "at": "q = (0, 0, 1/5)", "equivalent_wavevectors": 2, "frequency_cm-1": 14, "speed_km_per_s": 2.6, "lifetime_ps": 110, "percent_of_heat": 1.5}], "heat_capacity_weighted_anharmonic_linewidth_percent_of_frequency": 1.7, "cubic_forces_at_classical_thermal_displacements_percent_of_harmonic": 17, "four_phonon_percent_of_heat_carrying_phonons_scattering": 10, "tunnelling_percent_of_conductivity": 5}, "ground_state": {"method": "r²SCAN+rVV10", "program": "dft", "energy_above_hull_meV_per_atom": 0, "magnetic_order": "ferromagnetic"}, "notes_on_the_results": {"notes": ["The conductivity would be 12% higher without four-phonon scattering, and 1% higher in the relaxation-time approximation.", "Our own correction for the longest sound waves, which phono3py's mesh samples poorly, gives 11% of the conductivity.", "Tunnelling isn't calculated again for the mean values without four-phonon scattering, with one isotope of each element and in grains, but is held at 0.19 W/(m K).", "By the fitted force constants, the lowest optical mode at Γ is 48 cm⁻¹, moving the atoms mostly along b, with 57% of its kinetic energy on Sb, 28% on S (11% on S2) and 15% on Cr; and the lowest mode of the waves that double the cell, at q = (0, 0, 1/2), is 30 cm⁻¹, moving the atoms mostly along b, with 50% of its kinetic energy on Sb, 32% on S (12% on S2 and 11% on S1) and 17% on Cr. Under 40 cm⁻¹ the fit can be off by tens of cm⁻¹, and can hide a weak instability.", "A separate calculation of its harmonic spectrum, by frozen waves, found no imaginary mode at its own wavevectors."]}, "run_times": {"this_property": ["Drawing of randomly displaced supercells: 2 s on 4 vCPUs (AMD EPYC).", "r²SCAN+rVV10 single point, 74 runs (spin-polarised): from 28 s (60 atoms, 2×2×2 k-mesh) to 3.5 min (100 atoms, 2×2×2 k-mesh) on 16 vCPUs, summing to 67 min.", "PBEsol+U single point (20 atoms, 30 k-points, spin-polarised): 16 s on 4 vCPUs (AMD EPYC).", "PBEsol+U single point (20 atoms, 128 k-points, spin-polarised): 19 s on 16 vCPUs (AMD EPYC).", "PBEsol+U relaxation, 2 runs (20 atoms, spin-polarised): 14 s (96 k-points, 2 steps) and 21 s (48 k-points, 9 steps) on 16 vCPUs (AMD EPYC).", "PBEsol+U single point with band energies, 2 runs (20 atoms, 96 k-points, spin-polarised): 15 s (bands at 22 k-points) and 42 s (bands at 97 k-points) on 16 vCPUs (AMD EPYC).", "PBEsol+U DFPT permittivity and Born charges with their ground state (20 atoms, 60 k-points, 864-point k-mesh for the field's response in a reduced basis, spin-polarised): 7.2 min on 32 vCPUs (AMD EPYC).", "phono3py and FourPhonon, phonon Boltzmann transport with three-phonon scattering and randomly sampled four-phonon processes, after a fit of force constants to given forces (20 atoms, 375 three-phonon q-points): 3.8 min on 16 vCPUs (AMD EPYC).", "Together these used 23 vCPU-hours."]}}